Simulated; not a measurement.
{"formula": "BaPd2S4", "space_group": "P2_1/m", "property": "Seebeck coefficient against doping and temperature", "of": {"carriers": "electrons"}, "method": {"name": "Boltzmann equation at a constant relaxation time, on HSE06's bands with spin–orbit coupling, as our own script fitted them to its levels and r²SCAN's", "program": "The DFT code and BoltzTraP2 26.3.1", "known_error": "In our only tests with gaps over 1 eV in r²SCAN, on three oxides and TiCoSb, whose gaps reach 2.2 eV, it fell short of all 14 measured coefficients, typically by a third."}, "notes": ["BoltzTraP2 interpolated the bands from 258 k-points that symmetry leaves distinct, and misses further points near the edges by about 2 meV.", "Each mass is that of one parabolic band with as many electrons and the same conductivity or Seebeck coefficient.", "The values without an axis are for grains of all orientations side by side. In so low a symmetry the axes are the conductivity's principal ones, which are found anew at each doping and temperature.", "While one sign of carrier conducts, the coefficient depends on how the relaxation time changes with energy, and not on its length. The second set of values has scattering in proportion to the density of states, which in doped crystals missed measurements by more, nearly always falling short, and sometimes had the wrong sign.", "The highest power factor is sought among the dopings of 10¹⁷ to 10²¹ per cm³ that give the coefficient the carriers' own sign, and leave the Fermi level within 0.5 eV of the gap.", "Doping only moves the Fermi level in the static crystal's bands, which is crude at 10²¹ per cm³. Phonon drag and polarons are left out, and whether the crystal can be so doped or so heated isn't calculated."], "caution": "Some of these results are doubtful; see the notes after them.", "structure": {"cell": {"a": 6.753, "b": 6.82, "c": 7.269, "beta": 110.05}, "sites": [["Ba", "2e", 0.285, 0.25, 0.4945], ["Pd", "2a", 0, 0, 0], ["Pd", "2e", 0.517, 0.25, 0.0109], ["S", "2e", 0.0263, 0.25, 0.7876], ["S", "2e", 0.7964, 0.25, 0.5094], ["S", "4f", 0.3675, 0.0046, 0.1443]], "relaxed_in": "r²SCAN", "starting_structure": "a calculated one from the Materials Project"}, "values": {"net_doping_per_cm3": [1e+18, 1e+19, 1e+20, 1e+21], "seebeck_coefficient_microvolt_per_K": {"300 K": [-484, -288, -113, -28], "600 K": [-571, -374, -186, -54], "900 K": [-625, -427, -235, -82]}, "seebeck_coefficient_with_scattering_by_density_of_states_microvolt_per_K": {"300 K": [-442, -248, -80, -4], "600 K": [-523, -326, -140, -6], "900 K": [-570, -372, -180, -18]}, "seebeck_coefficient_by_axis_microvolt_per_K": {"best conducting": {"300 K": [-480, -284, -109, -28], "600 K": [-566, -369, -182, -53], "900 K": [-620, -422, -230, -75]}, "second": {"300 K": [-480, -284, -127, -27], "600 K": [-590, -393, -201, -54], "900 K": [-640, -442, -247, -80]}, "third": {"300 K": [-504, -307, -108, -28], "600 K": [-562, -365, -177, -58], "900 K": [-619, -422, -231, -106]}}, "conductivity_over_relaxation_time_1e18_per_ohm_m_s": {"300 K": [0.034, 0.34, 3.4, 27], "600 K": [0.033, 0.33, 3.2, 25], "900 K": [0.03, 0.3, 2.9, 22]}, "conductivity_over_relaxation_time_by_axis_1e18_per_ohm_m_s": {"best conducting": {"300 K": [0.061, 0.61, 5.8, 44], "600 K": [0.056, 0.56, 5.4, 41], "900 K": [0.051, 0.51, 4.9, 36]}, "second": {"300 K": [0.022, 0.22, 2.3, 22], "600 K": [0.023, 0.23, 2.3, 21], "900 K": [0.023, 0.23, 2.3, 18]}, "third": {"300 K": [0.02, 0.21, 2.1, 14], "600 K": [0.02, 0.2, 1.9, 13], "900 K": [0.018, 0.18, 1.7, 12]}}, "undoped_seebeck_coefficient_microvolt_per_K": {"900 K": -488}, "undoped_seebeck_coefficient_with_scattering_by_density_of_states_microvolt_per_K": {"900 K": -944}, "undoped_seebeck_coefficient_by_axis_microvolt_per_K": {"best conducting": {"900 K": -564}, "second": {"900 K": -464}, "third": {"900 K": -326}}, "undoped_conductivity_over_relaxation_time_1e18_per_ohm_m_s": {"900 K": 0.00016}, "undoped_conductivity_over_relaxation_time_by_axis_1e18_per_ohm_m_s": {"best conducting": {"900 K": 0.00025}, "second": {"900 K": 0.00012}, "third": {"900 K": 0.0001}}, "undoped_carriers_of_each_sign_per_cm3": {"900 K": 3900000000000000.0}, "fermi_level_above_the_conduction_band_bottom_eV": {"300 K": [-0.08, -0.02, 0.07, 0.35], "600 K": [-0.22, -0.1, 0.05, 0.33], "900 K": [-0.38, -0.2, 0.0, 0.3]}, "conductivity_mass_in_electron_masses": {"300 K": [0.82, 0.82, 0.84, 1.1], "600 K": [0.86, 0.86, 0.88, 1.1], "900 K": [0.93, 0.93, 0.96, 1.3]}, "seebeck_mass_in_electron_masses": {"300 K": [0.93, 0.93, 0.9, 0.93], "600 K": [0.91, 0.91, 0.91, 0.91], "900 K": [0.92, 0.92, 0.93, 0.95]}, "highest_power_factor_over_relaxation_time_1e10_W_per_m_K2_s": {"300 K": 4.4, "600 K": 12, "900 K": 19}, "doping_at_that_power_factor_per_cm3": {"300 K": 7e+19, "600 K": 2e+20, "900 K": 3e+20}, "seebeck_coefficient_at_that_power_factor_microvolt_per_K": {"300 K": -141, "600 K": -140, "900 K": -152}, "gap_of_these_bands_eV": 1.78}, "ground_state": {"method": "r²SCAN", "program": "dft", "energy_above_hull_meV_per_atom": 0, "magnetic_order": "none"}, "notes_on_the_results": {"notes": ["The bands are r²SCAN's, corrected by a fit to HSE06's own levels at 50 k-points. Near the edges the fit misses a point that is left out of it by about 15 meV, on average.", "The bands have a gap of 1.78 eV, against a gap of 1.07 eV in r²SCAN with spin–orbit coupling.", "Within 0.3 eV of their bottom, the conduction bands have minima at the zone-boundary point k = (0.5, 0, −0.5) (one valley). Here k is in the reciprocal axes of the conventional cell. Near the valence band's top the fit misses one of HSE06's own levels by 66 meV. Valleys with a barrier of under 15 meV between them count as one.", "The undoped values hang on the gap, and the coefficient above all on the assumption that electrons and holes have the same relaxation time. At 900 K they hold only for a perfect crystal, since a real one's defects can outnumber so few carriers. At 900 K the coefficient can be tens of μV/K off, since the sums count no state over 18 kT from the Fermi level. At 300 and 600 K the gap is too wide for the sums to give them.", "The remaining notes are on the crystal's structure and ground state.", "At its size, the gap in r²SCAN is typically 20 to 40% too narrow, by our tests, and can be under half the real one."]}, "run_times": {"this_property": ["r²SCAN+SOC single point with band energies, 6 runs (14 atoms, 36 k-points): from 9 s (bands at 8 k-points) to 65 s (bands at 107 k-points) on 16 vCPUs (AMD EPYC), summing to 3.2 min.", "Gaussian-process model of a hybrid's correction to the bands, 4 runs: 2 s each on 4 vCPUs (Intel Xeon), summing to 8 s.", "HSE06+SOC single point with band energies, 4 runs (14 atoms, 18 k-points, light settings): from 66 s (bands at 12 k-points) to 82 s (bands at 9 k-points) on 32 vCPUs (AMD EPYC), summing to 4.9 min.", "BoltzTraP2, band interpolation and Boltzmann transport (14 atoms, 12 bands, 258 irreducible k-points): 4 s on 4 vCPUs (Intel Xeon).", "BoltzTraP2, band interpolation and search for valleys (14 atoms, 12 bands, 258 irreducible k-points): 2 s on 4 vCPUs (Intel Xeon).", "Together these used 3.5 vCPU-hours."]}}